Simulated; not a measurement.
{"material": "amorphous SiO₂/largely crystalline HfO₂ with an oxide layer of 75% Gd and 25% Be", "family": "dipole layers between amorphous silica and largely crystalline hafnia", "design": {"dopant": "Be", "codopant": "Gd", "share": 75}, "added_cations_1e14_per_cm2": {"Be": 1.81, "Gd": 5.44}, "method": "Learned potentials made this structure. NEP89 quenched the two films, and PET-MAD relaxed them, and then, with every mass set to 25 u, melted the middle of the stack at 5000 K, held it at 3200 K for 4.5 ps, cooled it to 1400 K in 9 ps and then to 100 K, and relaxed it. r²SCAN in VASP at 420 eV (PAW, Γ point, dipole correction) then relaxed it for up to 12 steps, towards 0.12 eV/Å. Atoms tagged 0 stayed where the potentials put them, and those tagged 2 moved as one body. A threshold shift is the vacuum step of a blank, which is the same stack with a layer of HfO₂, less this stack's. The learned potential is poor for open 4f shells, so it melted Y in place of Gd, and only the DFT relaxation tells the two apart. There Gd is trivalent, with its 4f electrons held in the core, so their levels are left out of the gap. Our DFT code has no PAW file of Eu, Gd or Yb with 4f in the core, so VASP calculated these cells. The undoped ones are our DFT code's.", "check_against_measurements": "This method missed its check: for six elements, differences between mean shifts were 0.32 V off, where 0.25 was allowed and predicting no change gives 0.44. That supports a large change's direction, and not its size. The other quantities are unchecked. No measured shift was compared for Be. Measured with Gd alone, in other stacks: about −0.35 V from a cap of unknown dose, though +0.11 V without the gate's silicon overlayer (Caraveo-Frescas et al., Applied Physics Letters, 2012).", "limits": "There is no silicon channel, gate metal or fixed charge, and the layer was put at the interface by hand. The potentials have no explicit long-range electrostatics. PET-MAD's energies favour large dipoles more than r²SCAN's do, so it probably exaggerates differences between layers. The slab's free faces can set its gap. The melt's height is fixed by an assumed volume for each oxide, which the added thickness mostly repeats.", "note": "This is one small glass. Its step scatters from glass to glass by 0.6 to 1.2 V, depending on the layer, so only the mean of many is a prediction. A state's shares are of its weight inside VASP's PAW spheres, and another division would give other shares.", "zero_of_the_shifts": "The blank only adds HfO₂ to HfO₂, which should shift nothing, yet its vacuum step lies 0.26 ± 0.05 V from that of the stack with no layer, for an unknown cause. So the zero of these shifts is unsure by about that much, and those from the blank were mostly more negative than the measured ones.", "threshold_shift_of_all_cells_V": {"mean": -0.339, "standard_error": 0.062, "cells": 125, "mean_from_the_stack_with_no_layer": -0.072}, "r2SCAN": {"vacuum_step_hafnia_less_silica_eV": -0.755, "slab_gap_eV": 4.472, "highest_filled_state_shares": {"O": 0.93, "Si": 0.0, "Hf": 0.06, "Gd": 0.01, "Be": 0.0}, "lowest_empty_state_shares": {"O": 0.15, "Si": 0.0, "Hf": 0.85, "Gd": 0.0, "Be": 0.0}, "threshold_shift_V": -0.597, "largest_force_left_eV_per_angstrom": 0.633, "dopants": {"Be": {"effective_coordination_number": 3.45, "oxygen_bond_angstrom": 1.576, "share_of_its_oxygens_on_Si": 0.33, "share_of_its_oxygens_on_Hf": 0.5}, "Gd": {"effective_coordination_number": 5.42, "oxygen_bond_angstrom": 2.306, "share_of_its_oxygens_on_Si": 0.54, "share_of_its_oxygens_on_Hf": 0.38}}, "Si_O_Si_bridges": 42, "oxygens_on_one_Si": 12, "O_O_bonds": 0}, "structure_from_the_learned_potentials": {"cell_angstrom": [10.5, 10.5, 29.0], "elements": "O O O O Si O O Si O Si O Si O O O O O Si Si O O Si Si Si O Si O O O Si O O O Si Si O O O Si O Si O O Si O Si O O Si O O O O O Si O O O O O O Si O Si Si O O O Si O O Si O O Hf O O O O O Hf O Hf Hf O O O Hf Hf O Hf Hf O O Hf Hf O O O O O O O O O Hf O O Hf Hf O O O O O O O Hf O O O Hf Hf Hf O Hf Hf O O O Hf O O O Hf O O O Hf O Hf O Hf O O Gd O Gd O O Gd Be O Be Gd O O O Gd Gd O O O", "tags": "1110101011001110101010100111111101010000011100000000000110011100111100011122121222121121222221111111221212212122121121211121112222122112211121221111111111111111111", "positions_angstrom": [[1.559, 4.195, 10.897], [7.717, 8.464, 9.623], [9.953, 1.627, 12.243], [5.884, 2.443, 5.637], [0.986, 1.382, 11.747], [0.564, 1.267, 5.552], [7.633, 1.874, 12.712], [8.22, 1.629, 8.437], [8.595, 6.08, 9.681], [3.128, 3.839, 10.484], [4.979, 0.571, 7.402], [3.121, 4.092, 7.82], [10.254, 10.126, 15.063], [1.107, 9.11, 10.139], [2.764, 8.405, 12.486], [8.508, 2.124, 5.398], [8.397, 10.128, 11.486], [9.2, 8.319, 6.014], [1.596, 7.916, 9.149], [8.0, 7.351, 5.408], [5.714, 0.8, 10.09], [5.835, 0.018, 8.656], [7.469, 8.836, 11.173], [1.862, 1.843, 8.914], [3.276, 1.653, 5.768], [4.601, 7.66, 9.181], [8.44, 1.904, 10.026], [3.373, 4.858, 9.224], [9.93, 5.606, 11.794], [0.945, 5.669, 11.218], [7.322, 4.924, 11.866], [0.97, 6.552, 9.824], [7.012, 6.582, 7.685], [8.423, 5.945, 11.304], [3.934, 6.487, 6.307], [3.111, 7.938, 9.792], [9.583, 1.3, 7.634], [5.411, 6.386, 5.612], [4.66, 1.943, 6.587], [0.157, 7.94, 5.365], [6.974, 6.236, 6.084], [1.305, 10.346, 12.251], [3.133, 2.323, 9.883], [8.504, 1.259, 11.519], [1.915, 0.639, 7.823], [9.534, 1.0, 6.03], [1.792, 3.168, 7.952], [2.84, 7.321, 5.448], [8.152, 7.243, 8.646], [7.395, 0.229, 8.249], [2.162, 9.77, 5.562], [4.149, 7.168, 7.748], [7.429, 4.682, 5.766], [3.195, 5.057, 6.532], [1.643, 8.293, 5.945], [5.946, 9.226, 11.656], [5.406, 6.724, 10.154], [9.048, 9.944, 5.763], [7.467, 2.858, 7.679], [7.827, 7.408, 11.932], [4.115, 4.144, 11.714], [9.184, 9.832, 16.271], [4.41, 3.12, 7.676], [1.981, 0.748, 6.177], [5.028, 0.139, 11.433], [0.836, 1.462, 10.114], [5.347, 9.034, 8.856], [1.996, 2.203, 12.633], [7.337, 3.072, 6.071], [9.196, 7.953, 7.617], [1.437, 8.235, 7.542], [2.273, 9.363, 11.293], [4.222, 2.99, 15.306], [0.291, 8.576, 20.02], [2.187, 0.632, 23.207], [0.435, 7.03, 23.631], [5.302, 3.833, 17.609], [2.191, 9.878, 21.623], [7.313, 2.849, 15.283], [5.688, 9.886, 21.619], [9.186, 0.633, 23.205], [5.688, 7.359, 21.82], [9.251, 10.185, 19.57], [5.687, 0.635, 23.204], [7.659, 0.863, 19.24], [0.429, 0.666, 19.594], [5.687, 2.109, 21.814], [5.474, 4.648, 19.469], [7.439, 8.472, 22.103], [7.438, 4.59, 23.576], [5.687, 5.885, 23.208], [0.439, 3.218, 22.105], [3.939, 4.589, 23.58], [0.369, 3.424, 20.039], [4.711, 5.042, 15.975], [9.361, 4.686, 19.376], [3.711, 6.72, 16.649], [1.846, 6.009, 12.552], [0.334, 3.332, 14.882], [0.719, 5.742, 19.235], [0.438, 4.588, 23.576], [9.188, 7.354, 21.81], [5.567, 1.06, 17.742], [7.441, 7.032, 23.63], [9.869, 9.33, 17.714], [7.438, 3.222, 22.102], [2.188, 7.351, 21.817], [2.484, 5.053, 15.423], [3.936, 8.47, 22.107], [0.298, 7.454, 18.259], [7.438, 9.84, 23.578], [0.436, 9.838, 23.574], [7.472, 8.878, 19.877], [2.188, 2.101, 21.815], [3.952, 3.345, 20.032], [4.044, 8.944, 19.969], [3.936, 7.031, 23.635], [7.197, 7.361, 17.422], [9.189, 2.104, 21.816], [3.539, 10.264, 10.878], [5.928, 6.468, 18.863], [2.182, 4.262, 19.532], [3.937, 3.221, 22.105], [4.07, 7.516, 18.452], [8.861, 6.549, 18.409], [2.056, 10.027, 19.525], [2.187, 5.881, 23.208], [5.687, 4.637, 21.621], [3.937, 1.781, 23.631], [3.939, 9.839, 23.58], [3.777, 1.823, 17.1], [7.436, 1.782, 23.629], [9.185, 9.882, 21.62], [2.209, 3.421, 17.64], [5.931, 10.134, 19.306], [9.188, 4.631, 21.619], [0.438, 1.779, 23.634], [3.561, 5.782, 19.355], [0.764, 4.304, 16.504], [3.186, 0.883, 18.795], [9.187, 5.884, 23.202], [7.424, 3.843, 19.641], [0.438, 8.467, 22.102], [2.19, 4.63, 21.624], [0.771, 6.362, 16.618], [2.646, 3.958, 13.605], [2.905, 0.555, 15.935], [7.323, 2.397, 17.498], [2.059, 7.727, 14.769], [6.434, 6.09, 16.195], [5.861, 2.8, 13.669], [2.242, 6.613, 15.857], [4.93, 5.044, 13.97], [2.17, 7.298, 13.328], [9.142, 1.951, 14.548], [4.972, 1.04, 12.729], [2.159, 8.417, 18.186], [8.091, 8.651, 16.115], [1.892, 9.878, 14.53], [5.523, 6.033, 12.117], [5.672, 8.763, 17.843], [9.536, 3.826, 17.582], [8.597, 0.837, 16.48]]}, "structure_after_r2SCAN": {"cell_angstrom": [10.5, 10.5, 29.0], "elements": "O O O O Si O O Si O Si O Si O O O O O Si Si O O Si Si Si O Si O O O Si O O O Si Si O O O Si O Si O O Si O Si O O Si O O O O O Si O O O O O O Si O Si Si O O O Si O O Si O O Hf O O O O O Hf O Hf Hf O O O Hf Hf O Hf Hf O O Hf Hf O O O O O O O O O Hf O O Hf Hf O O O O O O O Hf O O O Hf Hf Hf O Hf Hf O O O Hf O O O Hf O O O Hf O Hf O Hf O O Gd O Gd O O Gd Be O Be Gd O O O Gd Gd O O O", "tags": "1110101011001110101010100111111101010000011100000000000110011100111100011122121222121121222221111111221212212122121121211121112222122112211121221111111111111111111", "positions_angstrom": [[1.5, 4.264, 10.992], [7.734, 8.514, 9.582], [9.926, 1.703, 12.197], [5.884, 2.443, 5.637], [0.97, 1.363, 11.774], [0.564, 1.267, 5.552], [7.567, 2.1, 12.559], [8.22, 1.629, 8.437], [8.432, 6.087, 9.735], [3.065, 3.87, 10.516], [4.979, 0.571, 7.402], [3.121, 4.092, 7.82], [9.906, 10.756, 14.862], [1.099, 9.12, 10.137], [3.058, 8.309, 12.251], [8.508, 2.124, 5.398], [8.401, 10.285, 11.386], [9.2, 8.319, 6.014], [1.524, 7.914, 9.137], [8.0, 7.351, 5.408], [5.747, 0.868, 10.048], [5.835, 0.018, 8.656], [7.533, 8.972, 11.11], [1.862, 1.843, 8.914], [3.276, 1.653, 5.768], [4.566, 7.67, 9.188], [8.455, 2.023, 9.977], [3.319, 4.865, 9.237], [9.738, 5.493, 11.745], [0.758, 5.726, 11.188], [7.02, 5.233, 12.068], [0.819, 6.562, 9.761], [7.012, 6.582, 7.685], [8.239, 5.999, 11.365], [3.934, 6.487, 6.307], [3.052, 7.957, 9.725], [9.583, 1.3, 7.634], [5.411, 6.386, 5.612], [4.66, 1.943, 6.587], [0.157, 7.94, 5.365], [6.974, 6.236, 6.084], [1.374, 10.305, 12.194], [3.098, 2.354, 9.898], [8.488, 1.41, 11.47], [1.915, 0.639, 7.823], [9.534, 1.0, 6.03], [1.792, 3.168, 7.952], [2.84, 7.321, 5.448], [8.152, 7.243, 8.646], [7.395, 0.229, 8.249], [2.162, 9.77, 5.562], [4.149, 7.168, 7.748], [7.429, 4.682, 5.766], [3.195, 5.057, 6.532], [1.643, 8.293, 5.945], [5.994, 9.348, 11.643], [5.348, 6.805, 10.241], [9.048, 9.944, 5.763], [7.467, 2.858, 7.679], [7.895, 7.586, 11.927], [3.974, 4.014, 11.8], [8.758, 10.488, 15.993], [4.41, 3.12, 7.676], [1.981, 0.748, 6.177], [5.029, 0.278, 11.4], [0.85, 1.479, 10.136], [5.329, 9.045, 8.875], [1.842, 2.093, 12.902], [7.337, 3.072, 6.071], [9.196, 7.953, 7.617], [1.437, 8.235, 7.542], [2.371, 9.344, 11.212], [3.994, 3.569, 15.094], [-0.031, 9.372, 19.688], [1.815, 1.455, 22.858], [0.062, 7.854, 23.282], [4.964, 4.558, 17.347], [1.818, 10.702, 21.274], [7.13, 3.614, 14.94], [5.316, 10.709, 21.27], [8.814, 1.456, 22.856], [5.315, 8.182, 21.471], [8.853, 10.955, 19.222], [5.315, 1.459, 22.855], [7.274, 1.642, 18.956], [0.11, 1.375, 19.025], [5.315, 2.932, 21.465], [5.111, 5.438, 19.164], [7.066, 9.296, 21.754], [7.066, 5.413, 23.227], [5.315, 6.708, 22.859], [0.067, 4.041, 21.756], [3.566, 5.412, 23.231], [0.007, 4.213, 19.706], [4.39, 5.719, 15.692], [9.0, 5.474, 19.058], [3.417, 7.424, 16.337], [1.553, 6.296, 12.471], [0.188, 3.95, 14.648], [0.33, 6.557, 19.042], [0.065, 5.411, 23.227], [8.816, 8.177, 21.461], [5.309, 1.798, 17.307], [7.068, 7.856, 23.281], [9.369, 9.933, 17.432], [7.066, 4.045, 21.753], [1.815, 8.174, 21.468], [2.222, 5.657, 15.226], [3.564, 9.294, 21.758], [-0.037, 8.199, 17.975], [7.066, 10.663, 23.229], [0.064, 10.661, 23.225], [7.092, 9.671, 19.532], [1.815, 2.924, 21.466], [3.577, 4.151, 19.7], [3.639, 9.579, 19.675], [3.563, 7.854, 23.286], [6.832, 8.118, 17.13], [8.816, 2.927, 21.467], [3.578, 10.331, 10.796], [5.562, 7.235, 18.527], [1.814, 5.09, 19.246], [3.565, 4.045, 21.756], [3.723, 8.278, 18.114], [8.515, 7.287, 18.053], [1.754, 10.804, 19.173], [1.815, 6.705, 22.86], [5.315, 5.46, 21.272], [3.565, 2.604, 23.282], [3.567, 10.663, 23.231], [3.502, 2.601, 16.953], [7.064, 2.606, 23.28], [8.813, 10.705, 21.271], [1.875, 4.11, 17.432], [5.479, 10.977, 18.936], [8.816, 5.454, 21.27], [0.065, 2.602, 23.285], [3.203, 6.556, 19.007], [0.488, 4.996, 16.252], [3.282, 1.475, 18.75], [8.815, 6.707, 22.854], [7.069, 4.66, 19.334], [0.066, 9.291, 21.753], [1.818, 5.453, 21.275], [0.525, 7.048, 16.414], [2.36, 4.211, 13.537], [2.442, 1.304, 16.026], [7.024, 3.194, 17.165], [1.798, 8.303, 14.461], [6.09, 6.844, 15.878], [5.73, 3.334, 13.223], [1.957, 7.246, 15.604], [4.515, 5.71, 13.732], [2.087, 7.575, 13.172], [8.972, 2.569, 14.364], [4.997, 1.246, 12.637], [1.799, 9.232, 17.795], [7.637, 9.365, 15.734], [1.572, 10.504, 14.562], [5.475, 6.973, 12.34], [5.286, 9.531, 17.52], [9.233, 4.588, 17.277], [8.246, 1.505, 16.25]]}, "run_times": ["melt and quench of 2 cells with the learned potential PET-MAD, 64 runs (163 atoms): 2,070 to 7,181 s each on 4 vCPUs (AMD EPYC, Intel Xeon).", "r²SCAN relaxation in VASP, 127 runs (163 atoms): 736 to 7,932 s each on 16 vCPUs (AMD EPYC, Intel Xeon).", "HSE06 single point in VASP, 4 runs (163 atoms): 1,262 to 3,246 s each on 16 vCPUs (AMD EPYC)."]}